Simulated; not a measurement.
{"formula": "Ag3Bi3TiSe8", "space_group": "R-3m", "property": "dielectric response", "method": {"name": "r²SCAN perturbation theory for the field, and r²SCAN+rVV10 finite displacements for the vibrations, at 0 K", "program": "dft", "known_error": "In our tests of r²SCAN on salts of Pb or Bi, without spin–orbit coupling, the electronic permittivity was typically 26% too low where it was over 10 (6 crystals)."}, "notes": ["The indices and the reflectance, at normal incidence, hold well below the gap and above the vibrations, and the polarisability is by Clausius and Mossotti's relation. A single permittivity is a mean over directions, and the single index and the reflectance follow from the mean electronic permittivity. The principal indices are listed lowest first, and the birefringence is their spread.", "Tensors have x along a and y in the plane of a and b, and a Born tensor is that of the atom at its site's listed position, with a row for each direction of the field. An element's sites are numbered in the structure's order.", "The listed frequencies are harmonic, at Γ and transverse, with each degenerate set given once. Stability away from Γ wasn't calculated.", "The remaining notes are on the crystal's structure and ground state.", "r²SCAN+rVV10 puts Cu's and Ag's filled d levels too high, so such a compound's gap is typically 0.6 to 1.1 eV too narrow, and can close.", "With spin–orbit coupling a gap in r²SCAN+rVV10 is usually too narrow, so it needn't be nearer the real one than the gap without."], "caution": "Some of these results are doubtful; see the notes after them.", "values": {"static_permittivity": null, "electronic_permittivity": 21.4, "ionic_permittivity": null, "refractive_index": 4.63, "principal_refractive_indices": [3.688, 5.036, 5.036], "birefringence": 1.347, "reflectance_below_the_gap": 0.416, "electronic_polarisability_Å3_per_formula_unit": 78.5, "static_permittivity_tensor": null, "electronic_permittivity_tensor": [[25.4, 0, 0], [0, 25.4, 0], [0, 0, 13.6]], "born_charges_e": [{"site": "Ag", "mean": 2.01, "tensor": [[1.91, 0, 0], [0, 1.77, 0.2], [0, 0.09, 2.35]]}, {"site": "Bi", "mean": 5.73, "tensor": [[9.01, 0, 0], [0, 5.7, 1.14], [0, 0.96, 2.47]]}, {"site": "Ti", "mean": 7.27, "tensor": [[9.86, 0, 0], [0, 9.86, 0], [0, 0, 2.07]]}, {"site": "Se1", "mean": -3.75, "tensor": [[-4.1, 0, 0], [0, -4.1, 0], [0, 0, -3.04]]}, {"site": "Se2", "mean": -3.83, "tensor": [[-5.3, 0.73, 0.2], [0.73, -4.45, -0.12], [0.24, -0.14, -1.74]]}], "infrared_active_frequencies_cm-1": [14, 31, 47, 49, 54, 60, 67, 71, 87, 105, 109, 116, 137, 141, 150, 189, 205], "permittivity_that_each_adds": null, "other_optical_frequencies_cm-1": [32, 59, 105, 119, 128, 129, 129, 134, 163, 166, 168], "highest_polar_longitudinal_frequency_cm-1": 213}, "structure": {"cell": {"a": 8.149, "c": 19.68}, "sites": [["Ag", "9d", 0.5, 0, 0.5], ["Bi", "9e", 0.5, 0, 0], ["Ti", "3a", 0, 0, 0], ["Se", "6c", 0, 0, 0.2435], ["Se", "18h", 0.15, 0.85, 0.0784]], "relaxed_in": "r²SCAN+rVV10", "starting_structure": "a calculated one from the Alexandria database"}, "ground_state": {"method": "r²SCAN+rVV10", "program": "dft", "energy_above_hull_meV_per_atom": 38, "magnetic_order": "none"}, "notes_on_the_results": {"notes": ["The least direct gap is only 0.47 eV in r²SCAN+rVV10, whose gaps are usually too narrow, and spin–orbit coupling is left out, so the electronic permittivity and the figures that follow from it may be far off.", "The static permittivity is too unsure to count as a result. A polar vibration, at 14 cm⁻¹, is too near zero to tell whether the crystal would distort, since for such a vibration a real frequency under 20 cm⁻¹ can't be told from an imaginary one. As calculated, the static permittivity would be 682 in the plane of a and b and 22.0 along c, with a mean of 462. The polar vibrations' mean frequency, weighted by what each adds and taken over inverse squares, is only roughly 16 cm⁻¹.", "The lowest optical vibration's kinetic energy is 61% Bi, 16% Ag and 14% Se, and the highest one's 56% Ti, 30% Se and 14% Bi.", "The structure's symmetry forbids piezoelectricity."]}, "run_times": {"this_property": ["r²SCAN+rVV10 finite-difference Γ-point phonons with their ground state, 2 runs (15 atoms): 4.1 min (5×5×5 k-mesh) and 16 min (432 k-points) on 16 vCPUs (Intel Xeon).", "r²SCAN DFPT permittivity and Born charges with their ground state (15 atoms, 5×5×5 k-mesh, 9×9×9 k-mesh for the density and further k-points of its own for the field's response): 3.6 min on 16 vCPUs (Intel Xeon).", "Together these used 6.4 vCPU-hours."]}}